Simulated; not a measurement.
{"formula": "LaRh2SnSb", "space_group": "P4/nmm", "property": "Mössbauer parameters", "of": {"nucleus": "121Sb"}, "method": {"name": "r²SCAN", "program": "dft", "known_error": "In our tests its isomer shifts missed 16 measured ones by 0.5 mm/s on average, and its quadrupole couplings missed 83 measured ones of various elements, three of them Sb's, by 10% in the median."}, "notes": ["The parameters are for atoms at rest. Velocities are for the γ ray of 37.13 keV. The coupling is eQVzz, for the ground level's tabulated quadrupole moment Q of −543 mb (Stone, IAEA, INDC(NDS)-0833, 2021).", "The hyperfine field rests on the calculated magnetic order, leaves out its orbital and dipolar parts, and isn't given as a value. At Sb in Pd₂MnSb it was 15% too large (Phys. Rev. C 13, OSTI 7362589).", "The isomer shift is against InSb, from the density at the nucleus by a straight line that is fitted to the measured shifts of 16 sites. In our tests that line put InSb itself at +0.47 mm/s, and not at zero. How well it ranks similar crystals hasn't been tested.", "Spin–orbit coupling is left out, which can move the gradients at and beside Sn and Sb. In our tests it moved some heavy elements' by next to nothing, and Bi's in Bi₂Se₃ by over half.", "The gradients are those of the magnetic state, whose order, uneven filling of the orbitals or slight distortion can give a site a gradient or an asymmetry that the structure's symmetry forbids.", "The remaining notes are on the crystal's structure and ground state.", "The magnetic orders were compared without spin–orbit coupling, which is strong on Rh, and can change which is lowest."], "caution": "Some of these results are doubtful; see the notes after them.", "structure": {"origin_choice": 2, "cell": {"a": 4.477, "c": 10.82}, "sites": [["La", "2c", 0.25, 0.25, 0.2501], ["Rh", "2a", 0.75, 0.25, 0], ["Rh", "2c", 0.25, 0.25, 0.6328], ["Sn", "2b", 0.75, 0.25, 0.5], ["Sb", "2c", 0.25, 0.25, 0.8699]], "relaxed_in": "r²SCAN", "starting_structure": "a calculated one from the Open Quantum Materials Database"}, "values": {"sites": {"Sb": {"isomer_shift_mm_per_s": 2.1, "quadrupole_coupling_mm_per_s": 1.8, "Vzz_1e21_V_per_m2": -4.11, "asymmetry": 0, "Vzz_axis": "along c (towards a neighbouring Rh)", "contact_hyperfine_field_T": null}}}, "ground_state": {"method": "r²SCAN", "program": "dft", "energy_above_hull_meV_per_atom": 0, "magnetic_order": "antiferromagnetic", "kind_of_order_is_decided_in_this_method": false}, "notes_on_the_results": {"notes": ["At Sb, a coarser mesh of k-points changes the quadrupole coupling by 0.10 mm/s.", "At Sb the calculation gives a contact hyperfine field of size 3.6 T.", "By Löwdin's projections, Sb's valence shell holds 1.49 s and 3.43 p electrons, of which the p orbital along the axis of Vzz holds 1.14 electrons, and the two across it 1.15 each on average. These counts move charge from anions to cations, so they compare only between sites with like neighbours, and to about 0.03 electron. In our tests an imbalance of under 0.2 electron followed the gradient poorly. In a few test crystals an s electron was worth about −19 mm/s of shift, and a p electron +1.", "The remaining notes are on the crystal's structure and ground state.", "The magnetic order is undecided, since the lowest states are too close to rank with confidence. DFT often gives a metal weak moments that the real one lacks, so this one's may not be real."]}, "run_times": {"this_property": ["r²SCAN single point with electric field gradients, 2 runs (20 atoms, spin-polarised): 40 s (256 k-points) and 72 s (400 k-points) on 16 vCPUs (AMD EPYC).", "r²SCAN single point (20 atoms, 256 k-points, spin-polarised): 60 s on 16 vCPUs (AMD EPYC).", "Together these used 46 vCPU-minutes."]}}